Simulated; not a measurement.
{"material": "amorphous Ni₄₅Hf₃₁P₂₄", "nominal_atomic_percent": {"Hf": 31.0, "Ni": 45.0, "P": 24.0}, "how_its_cells_were_made": "The learned potential PET-MAD-S 1.6 cooled 6 melts of about 100 atoms (starting temperature 2200 to 2500 K) at 24 to 27 K/ps, with its pressure corrected to DFT's, to 45% of their starting temperature, and then to 300 K in a few ps. VASP, in r²SCAN at one k-point, without spin, then relaxed each glass's atoms and volume at 0 K. So fast a quench leaves more disorder than a real glass has, and the composition may really crystallise or unmix.", "cell": "Number 1 of 6. One cell's values scatter about the glass's.", "atoms_in_the_cell": {"Hf": 31, "Ni": 45, "P": 24}, "structure": {"method": "A learned potential's quench, relaxed in r²SCAN by VASP.", "cubic_cell_side_angstrom": 11.255, "positions_angstrom": {"Hf": [[4.55, 2.09, 10.0], [10.41, 4.63, 2.34], [0.36, 9.96, 3.03], [3.61, 1.5, 3.34], [7.5, 2.75, 8.92], [2.43, 5.65, 10.68], [5.87, 4.6, 4.23], [11.06, 7.53, 0.89], [7.45, 11.24, 6.14], [6.14, 6.77, 10.99], [4.37, 4.16, 1.32], [1.05, 9.06, 7.6], [5.06, 9.38, 2.02], [5.96, 9.31, 8.66], [3.07, 9.82, 4.95], [8.15, 7.25, 2.9], [9.32, 9.95, 9.97], [2.65, 10.88, 10.93], [0.29, 2.19, 11.0], [9.76, 8.94, 5.25], [7.43, 4.53, 1.6], [6.86, 7.89, 5.93], [2.39, 5.88, 7.58], [10.45, 6.53, 9.13], [1.14, 5.65, 4.53], [7.56, 0.11, 1.36], [0.41, 2.01, 7.33], [8.37, 5.2, 6.85], [0.44, 2.02, 3.84], [8.33, 2.3, 3.88], [4.09, 2.63, 6.81]], "Ni": [[4.34, 8.7, 10.71], [4.97, 0.99, 1.12], [1.06, 8.24, 5.19], [3.62, 5.89, 3.28], [7.58, 9.63, 3.78], [2.26, 7.91, 9.55], [11.22, 10.61, 0.39], [6.08, 2.52, 2.52], [7.01, 0.27, 9.75], [7.91, 5.31, 9.56], [6.85, 9.28, 11.16], [2.51, 3.39, 8.72], [0.02, 5.01, 11.24], [9.84, 3.65, 8.58], [1.84, 3.37, 5.7], [9.41, 1.07, 8.36], [0.13, 4.74, 7.0], [2.09, 8.61, 0.72], [9.32, 9.44, 1.98], [10.19, 0.81, 2.0], [1.56, 5.91, 1.86], [4.94, 10.51, 6.73], [9.02, 6.02, 0.37], [9.17, 1.2, 10.72], [2.65, 11.03, 7.4], [3.72, 5.04, 5.59], [1.44, 0.82, 1.78], [6.11, 6.47, 8.1], [10.96, 7.44, 3.27], [6.81, 2.84, 6.42], [9.69, 6.32, 4.96], [9.19, 3.75, 10.92], [3.79, 6.99, 1.2], [2.32, 8.0, 3.08], [1.56, 3.47, 1.92], [5.05, 7.69, 4.07], [8.45, 9.31, 7.58], [6.9, 2.34, 0.2], [10.29, 3.69, 5.09], [0.42, 11.22, 9.14], [3.6, 8.4, 7.27], [6.05, 0.25, 3.44], [9.87, 0.91, 5.66], [4.46, 4.84, 9.17], [0.65, 10.79, 5.64]], "P": [[8.04, 7.34, 8.45], [0.57, 9.12, 10.17], [8.42, 4.85, 4.05], [11.09, 6.89, 6.61], [9.01, 2.63, 6.69], [2.94, 3.91, 3.74], [10.24, 10.64, 7.32], [5.65, 4.79, 6.8], [8.97, 2.44, 1.31], [5.64, 9.8, 4.72], [2.75, 10.25, 2.33], [2.28, 1.05, 5.58], [8.53, 8.1, 0.36], [5.79, 0.94, 7.91], [2.93, 2.1, 0.8], [0.6, 4.32, 9.17], [5.26, 10.71, 10.89], [6.1, 4.22, 10.52], [3.2, 7.22, 5.31], [5.63, 6.43, 2.3], [4.26, 7.17, 9.07], [9.25, 11.07, 3.76], [5.8, 2.0, 4.69], [2.28, 1.24, 8.99]]}}, "density": {"method": "The volume that VASP's r²SCAN gave after the learned potential's quench.", "known_error": "Against 31 measured amorphous metals it was 3% high on average, and its root-mean-square error in a change was 9%.", "g_per_cm3": 10.4}, "resistivity": {"method": "Calculated by the Kubo–Greenwood formula, in r²SCAN without spin, by our plane-wave PAW DFT code, at 500 eV on a shifted 3×3×3 mesh. The formula's delta function is broadened to a half-width of 0.1 eV at 1/e of its height. The conductivity is averaged over the axes. The structure is VASP's relaxed one, with no thermal motion, so the temperature enters only by the Fermi function. Spin–orbit coupling, localisation beyond the cell, and a real sample's impurities, voids and surfaces are left out.", "known_error": "It narrowly missed our bar on 93 measured amorphous metals with under 40% of Mn, Fe and Co. It was about 10% low on average, and the root-mean-square error of the logarithm was 26% (32% among films), against 53% for one constant. By a split made afterwards, the 71 that are based on transition metals give 21% against 28%, with 83% of clearly different pairs in the right order, where our bar is 85%. All ten that measure over 300 µΩ cm came out at 0.4 to 0.7 of that. Only one of the 93 held nitrogen, and none was a boride or phosphide of an early transition metal.", "cautions": ["Some of these results are doubtful; see the notes after them."], "at_300_k_microohm_cm": 304.0, "at_other_broadenings_microohm_cm": {"0.05 eV": 358.0, "0.2 eV": 281.0, "0.4 eV": 257.0}, "notes_on_the_results": {"cautions": ["In this cell, the program found no broadening at which the conductivity is level at 300 K.", "The ten checked alloys that were calculated at over 200 µΩ cm came out at 0.5 to 1.4 of their measured values, and mostly too low."]}}, "density_of_states": {"method": "Our sums over the same levels, in r²SCAN without spin, by our plane-wave PAW DFT code, each broadened by exp(−x²/s²) with s = 0.15 eV, and counting both spins.", "known_error": "It wasn't checked against measurements. A measured Sommerfeld coefficient is larger than the bare one, by the electrons' coupling to vibrations and spins.", "at_the_fermi_level_per_ev_and_atom": 0.47}, "run_times": ["r²SCAN ground state and Kubo–Greenwood sums in our DFT code (100 atoms): 334 s on 16 vCPUs (AMD EPYC)."]}